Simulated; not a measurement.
{"material": "amorphous La₀.₆Al₀.₄O₁.₅ on Ge", "family": "amorphous insulators on silicon, germanium and other cubic channels", "design": {"channel": "Ge", "host": "La", "guest": "Al", "share": 0.4, "nitrogen": 0}, "what": "one periodic stack of amorphous La₀.₆Al₀.₄O₁.₅ and Ge(001), with two interfaces", "formula": "Al20La30Ge88O91", "method": "A stack is periodic, with two abrupt interfaces on Ge(001), and has no native oxide, interlayer, hydrogen or fixed charge. The insulator has just enough extra anions to take the electrons of the faces' cut bonds. The insulator was melted and quenched between the faces by the learned potential PET-MAD, with every mass set to 25 u, under restraints that keep the channel whole, its back bonds free of anions, the anions apart and the film unpolarised. Then r²SCAN relaxed it for up to about eight steps at one k-point, with the channel's inner planes held, and lined up the two sides by the potentials at their atoms. The insulator's edges are medians over 6 cells of the glass alone, which PET-MAD quenched and r²SCAN relaxed. They are from PBE0 with 1/ε∞ of exact exchange, in one snapshot of PET-MAD's zero-point and 300 K vibrations. The channel's edges are HSE06's at r²SCAN's lattice, with the valence edge raised as spin–orbit coupling raises r²SCAN's. The code is our DFT code, but for the channel's lattice and spin–orbit shift and the glass's ε∞, which are VASP's.", "check_against_measurements": {"summary": "This method failed its check, against internal photoemission from one group on 12 channels and photoemission from seven groups on silicon. Between channels, a change in the insulator's conduction edge over the channel's valence edge was 0.68 eV off (root mean square), where 0.5 was allowed and predicting no change gives 0.70. A change of insulator was 0.69 eV off for electrons, against 0.64, and 0.87 for holes, against 0.92. Without silica, both were about twice as far off as predicting no change. Against internal photoemission, the conduction edges of insulators other than silica lay 0.5 eV too low on silicon, on average, and 0.5 eV too high on germanium. Barriers for holes were 0.7 eV too high on average, and Al₂O₃'s and HfO₂'s on silicon 0.9 to 2.3 eV too high. Nine of the alloy channels weren't compared, SiGe among them. The channel's gap, which the barrier for electrons subtracts, is unchecked, as are the density, the permittivity and the bonds.", "properties": {}}, "caveats": ["The potential feels no long-range field, and it sets where the ions near the interface end up, and so the interface's dipole. Melting eight pairs again in r²SCAN moved their mean barriers by up to 0.7 eV, and the standard errors leave that out.", "A stack has a gap if r²SCAN gives it over 0.3 eV at its one k-point. The others are averaged in, and the mean is unsound if they are the majority.", "By our own rule, a cell is partly crystallised if its cations' strongest Bragg peak is over half a perfect crystal's. Glassy ones have 0.15 to 0.4 of it, and some lie between.", "The hybrid's gaps of these glasses can miss those of real films by about 2 eV either way. Silica's is 9.9 eV against a measured 8.9 (Afanas'ev and Stesmans, 2000)."], "against_photoemission": "This very pair wasn't compared. In the check's Hf₂La₂O₇ on Ge, the insulator's conduction edge over the channel's valence edge is 0.71 eV above one group's measured value, and the barrier for holes is 0.65 eV below what follows from that group's gap of the insulator. This design may miss by another amount.", "this_stack": {"electron_barrier_ev": 2.862, "hole_barrier_ev": 2.486, "r2scan_gap_at_one_k_point_ev": 0.76}, "mean_of_all_stacks": {"electron_barrier_ev": 3.033, "hole_barrier_ev": 2.317, "percent_with_a_gap": 90.0}, "partly_crystallised": false, "strongest_bragg_peak_of_the_cations": 0.261, "mean_atom_of_the_channel_faces": {"bonds_to_insulator_anions": 2.0, "bonds_to_insulator_cations": 0.0, "bonds_along_the_face": 0.0, "share_with_under_four_bonds": 0.0}, "largest_force_left_ev_angstrom": 0.176, "quench_ps": 13.8, "structure_from_learned_potential": {"lattice_angstrom": [[11.361, 0.0, 0.0], [0.0, 11.361, 0.0], [0.0, 0.0, 32.921]], "sites_fractional": [["Ge", 0.027, 0.0125, 0.435], ["Ge", 0.2209, 0.2346, 0.4334], ["Ge", 0.9864, 0.4854, 0.4241], ["Ge", 0.2706, 0.7595, 0.439], ["Ge", 0.4656, 0.9872, 0.4311], ["Ge", 0.7767, 0.2493, 0.429], ["Ge", 0.5303, 0.523, 0.436], ["Ge", 0.7219, 0.7532, 0.4377], ["Ge", 0.1263, 0.3706, 0.3855], ["Ge", 0.3602, 0.1276, 0.3887], ["Ge", 0.1367, 0.8726, 0.3922], ["Ge", 0.3799, 0.6237, 0.3928], ["Ge", 0.6285, 0.3731, 0.3916], ["Ge", 0.8867, 0.1126, 0.3875], ["Ge", 0.6162, 0.881, 0.3895], ["Ge", 0.8668, 0.6383, 0.3912], ["Ge", 0.9991, 0.2472, 0.344], ["Ge", 0.2475, 0.9975, 0.345], ["Ge", 0.0024, 0.7545, 0.3479], ["Ge", 0.2546, 0.5023, 0.3469], ["Ge", 0.4985, 0.2508, 0.3478], ["Ge", 0.7493, 0.9982, 0.3461], ["Ge", 0.498, 0.7485, 0.3464], ["Ge", 0.7493, 0.5017, 0.3469], ["Ge", 0.125, 0.125, 0.302], ["Ge", 0.375, 0.375, 0.302], ["Ge", 0.125, 0.625, 0.302], ["Ge", 0.375, 0.875, 0.302], ["Ge", 0.625, 0.125, 0.302], ["Ge", 0.875, 0.375, 0.302], ["Ge", 0.625, 0.625, 0.302], ["Ge", 0.875, 0.875, 0.302], ["Ge", 0.0, 0.0, 0.2588], ["Ge", 0.25, 0.25, 0.2588], ["Ge", 0.0, 0.5, 0.2588], ["Ge", 0.25, 0.75, 0.2588], ["Ge", 0.5, 0.0, 0.2588], ["Ge", 0.75, 0.25, 0.2588], ["Ge", 0.5, 0.5, 0.2588], ["Ge", 0.75, 0.75, 0.2588], ["Ge", 0.125, 0.375, 0.2157], ["Ge", 0.375, 0.125, 0.2157], ["Ge", 0.125, 0.875, 0.2157], ["Ge", 0.375, 0.625, 0.2157], ["Ge", 0.625, 0.375, 0.2157], ["Ge", 0.875, 0.125, 0.2157], ["Ge", 0.625, 0.875, 0.2157], ["Ge", 0.875, 0.625, 0.2157], ["Ge", 0.0, 0.25, 0.1725], ["Ge", 0.25, 0.0, 0.1725], ["Ge", 0.0, 0.75, 0.1725], ["Ge", 0.25, 0.5, 0.1725], ["Ge", 0.5, 0.25, 0.1725], ["Ge", 0.75, 0.0, 0.1725], ["Ge", 0.5, 0.75, 0.1725], ["Ge", 0.75, 0.5, 0.1725], ["Ge", 0.125, 0.125, 0.1294], ["Ge", 0.375, 0.375, 0.1294], ["Ge", 0.125, 0.625, 0.1294], ["Ge", 0.375, 0.875, 0.1294], ["Ge", 0.625, 0.125, 0.1294], ["Ge", 0.875, 0.375, 0.1294], ["Ge", 0.625, 0.625, 0.1294], ["Ge", 0.875, 0.875, 0.1294], ["Ge", 0.0051, 0.9991, 0.0868], ["Ge", 0.2552, 0.2436, 0.0843], ["Ge", 0.0141, 0.4931, 0.0871], ["Ge", 0.2493, 0.7475, 0.088], ["Ge", 0.5088, 0.9958, 0.0844], ["Ge", 0.7543, 0.2464, 0.0859], ["Ge", 0.5079, 0.4955, 0.0883], ["Ge", 0.7552, 0.7481, 0.0842], ["Ge", 0.1419, 0.3787, 0.0411], ["Ge", 0.3866, 0.1204, 0.0405], ["Ge", 0.1351, 0.8775, 0.0448], ["Ge", 0.3801, 0.6214, 0.0495], ["Ge", 0.6417, 0.3842, 0.0445], ["Ge", 0.8894, 0.1289, 0.0433], ["Ge", 0.6404, 0.8803, 0.0381], ["Ge", 0.899, 0.6253, 0.0462], ["Ge", 0.9975, 0.2715, 0.0005], ["Ge", 0.2854, 0.9636, 0.0008], ["Ge", 0.0026, 0.766, 0.0016], ["Ge", 0.2945, 0.4861, 0.9999], ["Ge", 0.5047, 0.2699, 0.0042], ["Ge", 0.7946, 0.9942, 0.9951], ["Ge", 0.4923, 0.7496, 0.007], ["Ge", 0.7977, 0.4884, 0.0037], ["La", 0.7331, 0.5484, 0.7278], ["O", 0.678, 0.1381, 0.7065], ["O", 0.4005, 0.3737, 0.982], ["O", 0.9919, 0.0378, 0.5758], ["La", 0.4663, 0.2987, 0.82], ["La", 0.9105, 0.5954, 0.6067], ["O", 0.0606, 0.438, 0.8807], ["O", 0.6298, 0.4398, 0.8012], ["Al", 0.9384, 0.8245, 0.6895], ["O", 0.4627, 0.6451, 0.7557], ["Al", 0.3646, 0.7241, 0.5813], ["O", 0.0291, 0.8544, 0.8751], ["La", 0.114, 0.1734, 0.8209], ["O", 0.2874, 0.8327, 0.7516], ["O", 0.6511, 0.3484, 0.5413], ["O", 0.652, 0.3732, 0.6832], ["O", 0.7529, 0.5781, 0.9633], ["O", 0.1997, 0.0519, 0.8735], ["O", 0.5138, 0.4347, 0.6114], ["O", 0.8513, 0.2211, 0.559], ["Al", 0.7316, 0.2944, 0.5826], ["La", 0.7714, 0.7554, 0.9193], ["Al", 0.7055, 0.842, 0.7467], ["La", 0.2304, 0.8656, 0.832], ["O", 0.7854, 0.815, 0.702], ["O", 0.7223, 0.7166, 0.7777], ["O", 0.825, 0.3644, 0.7547], ["O", 0.031, 0.5184, 0.4744], ["O", 0.6455, 0.9941, 0.564], ["O", 0.8759, 0.235, 0.6674], ["O", 0.8703, 0.5076, 0.8239], ["O", 0.377, 0.1564, 0.9216], ["O", 0.6127, 0.0927, 0.8886], ["O", 0.564, 0.1247, 0.7914], ["O", 0.4201, 0.4842, 0.6884], ["La", 0.0159, 0.2757, 0.6015], ["O", 0.3828, 0.8469, 0.9844], ["O", 0.1069, 0.1678, 0.6593], ["La", 0.3761, 0.6975, 0.9121], ["O", 0.6717, 0.1936, 0.62], ["La", 0.6249, 0.5537, 0.5494], ["O", 0.9969, 0.1532, 0.7357], ["O", 0.9036, 0.5558, 0.7006], ["O", 0.7196, 0.6807, 0.5953], ["O", 0.7692, 0.9483, 0.7795], ["O", 0.9697, 0.1439, 0.8727], ["Al", 0.5528, 0.4725, 0.661], ["O", 0.5157, 0.6551, 0.9657], ["O", 0.2669, 0.6059, 0.5816], ["O", 0.769, 0.1999, 0.4792], ["O", 0.3041, 0.1876, 0.7764], ["La", 0.4942, 0.0856, 0.7262], ["O", 0.2015, 0.6993, 0.4813], ["O", 0.0655, 0.2162, 0.9565], ["O", 0.4273, 0.7501, 0.6316], ["O", 0.5416, 0.3206, 0.886], ["O", 0.0987, 0.9762, 0.7956], ["La", 0.6019, 0.963, 0.8367], ["O", 0.0464, 0.8014, 0.7276], ["O", 0.4729, 0.185, 0.5766], ["O", 0.7434, 0.8217, 0.4863], ["O", 0.0647, 0.3971, 0.5487], ["Al", 0.3707, 0.5392, 0.7343], ["O", 0.459, 0.8236, 0.8118], ["O", 0.0114, 0.7378, 0.5606], ["O", 0.5157, 0.0519, 0.477], ["La", 0.8476, 0.0398, 0.5299], ["O", 0.403, 0.5595, 0.86], ["La", 0.0038, 0.3942, 0.7146], ["Al", 0.7194, 0.242, 0.6694], ["Al", 0.9147, 0.4953, 0.8747], ["O", 0.7846, 0.2514, 0.8259], ["Al", 0.7805, 0.3954, 0.8057], ["O", 0.2575, 0.5275, 0.9504], ["O", 0.4828, 0.7105, 0.5473], ["O", 0.2963, 0.3107, 0.627], ["Al", 0.4169, 0.3226, 0.5935], ["La", 0.5687, 0.6254, 0.8217], ["O", 0.8175, 0.411, 0.6006], ["La", 0.213, 0.333, 0.9177], ["La", 0.9143, 0.8142, 0.8134], ["O", 0.8298, 0.573, 0.5269], ["O", 0.1151, 0.1326, 0.4548], ["O", 0.3084, 0.8719, 0.5807], ["O", 0.624, 0.6069, 0.672], ["La", 0.6348, 0.7836, 0.6429], ["O", 0.7916, 0.4225, 0.8974], ["O", 0.2178, 0.342, 0.7055], ["La", 0.8844, 0.3873, 0.5122], ["La", 0.6056, 0.4813, 0.924], ["Al", 0.251, 0.3214, 0.7568], ["O", 0.3701, 0.3769, 0.5471], ["O", 0.4954, 0.466, 0.4835], ["La", 0.1981, 0.5144, 0.8301], ["Al", 0.5681, 0.0838, 0.5997], ["La", 0.0284, 0.0177, 0.92], ["O", 0.1193, 0.3629, 0.7815], ["O", 0.3878, 0.8629, 0.4563], ["Al", 0.3124, 0.0234, 0.9087], ["O", 0.3535, 0.431, 0.7729], ["O", 0.2689, 0.3184, 0.8538], ["Al", 0.4377, 0.7957, 0.7596], ["Al", 0.3673, 0.8985, 0.6308], ["O", 0.2297, 0.6005, 0.722], ["O", 0.8836, 0.3696, 0.9825], ["La", 0.1681, 0.9928, 0.7206], ["O", 0.9274, 0.6457, 0.8907], ["O", 0.7695, 0.8557, 0.8601], ["O", 0.8176, 0.0483, 0.9456], ["O", 0.0666, 0.7446, 0.9539], ["La", 0.5509, 0.8753, 0.5163], ["O", 0.2892, 0.305, 0.4738], ["O", 0.8824, 0.86, 0.9841], ["O", 0.6182, 0.6598, 0.8904], ["O", 0.6216, 0.642, 0.4561], ["O", 0.4985, 0.9866, 0.6351], ["La", 0.9681, 0.7186, 0.4984], ["Al", 0.1663, 0.7217, 0.7467], ["O", 0.1952, 0.6872, 0.8798], ["La", 0.7995, 0.1519, 0.7644], ["O", 0.553, 0.8757, 0.7345], ["Al", 0.2465, 0.2319, 0.6691], ["La", 0.4892, 0.2634, 0.5045], ["O", 0.1305, 0.6979, 0.7981], ["Al", 0.9738, 0.1259, 0.6834], ["O", 0.875, 0.3761, 0.4383], ["O", 0.3282, 0.1243, 0.6931], ["O", 0.3828, 0.8994, 0.8892], ["La", 0.0899, 0.8886, 0.6043], ["La", 0.2271, 0.488, 0.5185], ["La", 0.2479, 0.5197, 0.6464], ["Al", 0.523, 0.1913, 0.9147], ["O", 0.5909, 0.2333, 0.9612], ["O", 0.0632, 0.4449, 0.6419], ["O", 0.9719, 0.7579, 0.6437], ["O", 0.9737, 0.9747, 0.678], ["O", 0.2403, 0.9119, 0.6602], ["O", 0.9711, 0.9422, 0.4784], ["Al", 0.06, 0.7207, 0.9012], ["O", 0.2236, 0.9917, 0.9527], ["La", 0.7927, 0.2177, 0.8949]]}, "structure_after_r2scan": {"lattice_angstrom": [[11.361, 0.0, 0.0], [0.0, 11.361, 0.0], [0.0, 0.0, 32.921]], "sites_fractional": [["Ge", 0.0167, 0.0132, 0.4335], ["Ge", 0.2091, 0.2377, 0.4291], ["Ge", 0.9762, 0.4908, 0.4227], ["Ge", 0.2674, 0.7593, 0.4356], ["Ge", 0.4589, 0.9901, 0.4286], ["Ge", 0.7741, 0.251, 0.4263], ["Ge", 0.5166, 0.5216, 0.4335], ["Ge", 0.7071, 0.7528, 0.4326], ["Ge", 0.1169, 0.3774, 0.3837], ["Ge", 0.3539, 0.1301, 0.3869], ["Ge", 0.1303, 0.874, 0.3919], ["Ge", 0.3736, 0.6236, 0.39], ["Ge", 0.6231, 0.3733, 0.3913], ["Ge", 0.8814, 0.1134, 0.3856], ["Ge", 0.6084, 0.886, 0.3866], ["Ge", 0.8596, 0.6406, 0.3892], ["Ge", 0.9966, 0.2466, 0.3428], ["Ge", 0.2445, 0.9955, 0.3441], ["Ge", 0.0002, 0.7537, 0.3469], ["Ge", 0.2515, 0.5011, 0.3449], ["Ge", 0.4971, 0.2498, 0.3467], ["Ge", 0.7473, 0.9977, 0.3443], ["Ge", 0.4957, 0.7472, 0.3448], ["Ge", 0.7464, 0.4994, 0.3461], ["Ge", 0.125, 0.125, 0.302], ["Ge", 0.375, 0.375, 0.302], ["Ge", 0.125, 0.625, 0.302], ["Ge", 0.375, 0.875, 0.302], ["Ge", 0.625, 0.125, 0.302], ["Ge", 0.875, 0.375, 0.302], ["Ge", 0.625, 0.625, 0.302], ["Ge", 0.875, 0.875, 0.302], ["Ge", 0.0, 0.0, 0.2588], ["Ge", 0.25, 0.25, 0.2588], ["Ge", 0.0, 0.5, 0.2588], ["Ge", 0.25, 0.75, 0.2588], ["Ge", 0.5, 0.0, 0.2588], ["Ge", 0.75, 0.25, 0.2588], ["Ge", 0.5, 0.5, 0.2588], ["Ge", 0.75, 0.75, 0.2588], ["Ge", 0.125, 0.375, 0.2157], ["Ge", 0.375, 0.125, 0.2157], ["Ge", 0.125, 0.875, 0.2157], ["Ge", 0.375, 0.625, 0.2157], ["Ge", 0.625, 0.375, 0.2157], ["Ge", 0.875, 0.125, 0.2157], ["Ge", 0.625, 0.875, 0.2157], ["Ge", 0.875, 0.625, 0.2157], ["Ge", 0.0, 0.25, 0.1725], ["Ge", 0.25, 0.0, 0.1725], ["Ge", 0.0, 0.75, 0.1725], ["Ge", 0.25, 0.5, 0.1725], ["Ge", 0.5, 0.25, 0.1725], ["Ge", 0.75, 0.0, 0.1725], ["Ge", 0.5, 0.75, 0.1725], ["Ge", 0.75, 0.5, 0.1725], ["Ge", 0.125, 0.125, 0.1294], ["Ge", 0.375, 0.375, 0.1294], ["Ge", 0.125, 0.625, 0.1294], ["Ge", 0.375, 0.875, 0.1294], ["Ge", 0.625, 0.125, 0.1294], ["Ge", 0.875, 0.375, 0.1294], ["Ge", 0.625, 0.625, 0.1294], ["Ge", 0.875, 0.875, 0.1294], ["Ge", 0.0017, 0.0007, 0.0873], ["Ge", 0.2515, 0.247, 0.0849], ["Ge", 0.0104, 0.4967, 0.0864], ["Ge", 0.2493, 0.7463, 0.0871], ["Ge", 0.5034, 0.0007, 0.085], ["Ge", 0.7535, 0.2457, 0.0866], ["Ge", 0.5046, 0.4977, 0.0872], ["Ge", 0.7518, 0.7513, 0.0847], ["Ge", 0.1348, 0.3763, 0.04], ["Ge", 0.3756, 0.1209, 0.0407], ["Ge", 0.1238, 0.8732, 0.0455], ["Ge", 0.3806, 0.6248, 0.0455], ["Ge", 0.6359, 0.3777, 0.0449], ["Ge", 0.8842, 0.127, 0.0428], ["Ge", 0.6336, 0.8846, 0.0396], ["Ge", 0.8899, 0.6264, 0.0453], ["Ge", 0.9869, 0.27, 0.999], ["Ge", 0.2646, 0.9699, 0.0018], ["Ge", 0.9905, 0.7677, 1.0], ["Ge", 0.2891, 0.4825, 0.9991], ["Ge", 0.4986, 0.264, 0.0042], ["Ge", 0.7854, 0.9923, 0.9955], ["Ge", 0.484, 0.7689, 0.0046], ["Ge", 0.7859, 0.4859, 0.005], ["La", 0.6941, 0.5449, 0.7229], ["O", 0.6539, 0.1398, 0.7051], ["O", 0.4031, 0.3777, 0.9833], ["O", 0.9785, 0.0497, 0.5722], ["La", 0.4424, 0.3091, 0.8165], ["La", 0.8755, 0.5931, 0.6154], ["O", 0.0321, 0.4327, 0.8793], ["O", 0.6053, 0.4501, 0.7985], ["Al", 0.908, 0.8347, 0.6878], ["O", 0.4404, 0.6528, 0.7507], ["Al", 0.3384, 0.7265, 0.5773], ["O", 0.9937, 0.848, 0.8725], ["La", 0.0902, 0.1798, 0.8203], ["O", 0.2579, 0.8321, 0.7483], ["O", 0.6237, 0.3377, 0.5362], ["O", 0.6148, 0.3699, 0.681], ["O", 0.7283, 0.5696, 0.9653], ["O", 0.1713, 0.0509, 0.8747], ["O", 0.4761, 0.4293, 0.6085], ["O", 0.8307, 0.2335, 0.5601], ["Al", 0.7013, 0.2982, 0.5802], ["La", 0.716, 0.7437, 0.9223], ["Al", 0.6791, 0.8471, 0.7446], ["La", 0.2008, 0.866, 0.8295], ["O", 0.7541, 0.8242, 0.6987], ["O", 0.6963, 0.7131, 0.7722], ["O", 0.801, 0.3798, 0.7534], ["O", 0.0141, 0.5278, 0.4727], ["O", 0.6241, 0.0014, 0.5602], ["O", 0.8453, 0.2423, 0.6623], ["O", 0.8392, 0.5262, 0.8263], ["O", 0.354, 0.149, 0.9217], ["O", 0.5891, 0.0874, 0.8863], ["O", 0.5465, 0.134, 0.7905], ["O", 0.3914, 0.4906, 0.6854], ["La", 0.0108, 0.2653, 0.5961], ["O", 0.3678, 0.8614, 0.9856], ["O", 0.0765, 0.1728, 0.6601], ["La", 0.3481, 0.6895, 0.909], ["O", 0.6412, 0.1962, 0.6171], ["La", 0.6036, 0.5498, 0.5502], ["O", 0.956, 0.1606, 0.7334], ["O", 0.863, 0.5501, 0.6904], ["O", 0.693, 0.7025, 0.5889], ["O", 0.7422, 0.9452, 0.7806], ["O", 0.9384, 0.1299, 0.8692], ["Al", 0.5204, 0.4705, 0.6568], ["O", 0.5221, 0.7061, 0.9583], ["O", 0.241, 0.6076, 0.5782], ["O", 0.7716, 0.2002, 0.4762], ["O", 0.304, 0.2066, 0.7709], ["La", 0.4643, 0.0966, 0.7256], ["O", 0.2042, 0.6927, 0.4771], ["O", 0.0419, 0.2153, 0.953], ["O", 0.3985, 0.7512, 0.628], ["O", 0.5102, 0.3161, 0.885], ["O", 0.1155, 0.004, 0.79], ["La", 0.5735, 0.9635, 0.8321], ["O", 0.0144, 0.8081, 0.7261], ["O", 0.4401, 0.1817, 0.5736], ["O", 0.7313, 0.8221, 0.4804], ["O", 0.0414, 0.3939, 0.5443], ["Al", 0.3415, 0.5507, 0.7307], ["O", 0.426, 0.8293, 0.8094], ["O", 0.9799, 0.7362, 0.5606], ["O", 0.5078, 0.0518, 0.4746], ["La", 0.8288, 0.0513, 0.5283], ["O", 0.3632, 0.5707, 0.8515], ["La", 0.9743, 0.3933, 0.7103], ["Al", 0.689, 0.242, 0.6669], ["Al", 0.8876, 0.4943, 0.8772], ["O", 0.7654, 0.2668, 0.8247], ["Al", 0.7568, 0.4093, 0.8044], ["O", 0.2555, 0.5187, 0.9485], ["O", 0.4571, 0.7126, 0.5435], ["O", 0.257, 0.3065, 0.6221], ["Al", 0.3814, 0.3179, 0.5902], ["La", 0.5411, 0.6332, 0.8207], ["O", 0.7543, 0.436, 0.5944], ["La", 0.189, 0.3296, 0.9151], ["La", 0.8649, 0.765, 0.8159], ["O", 0.7903, 0.5748, 0.5162], ["O", 0.1072, 0.1337, 0.4504], ["O", 0.2776, 0.8715, 0.5776], ["O", 0.6, 0.6021, 0.6636], ["La", 0.6049, 0.7903, 0.6392], ["O", 0.7701, 0.4139, 0.8992], ["O", 0.1924, 0.348, 0.7022], ["La", 0.8609, 0.3927, 0.5103], ["La", 0.584, 0.4595, 0.9277], ["Al", 0.2295, 0.3315, 0.7533], ["O", 0.3399, 0.3733, 0.5435], ["O", 0.4787, 0.4676, 0.4807], ["La", 0.1687, 0.5177, 0.8272], ["Al", 0.5407, 0.0852, 0.5961], ["La", 0.0024, 0.0104, 0.918], ["O", 0.0952, 0.3611, 0.7784], ["O", 0.3826, 0.864, 0.4517], ["Al", 0.2842, 0.0179, 0.9094], ["O", 0.3233, 0.4466, 0.7702], ["O", 0.2437, 0.3173, 0.8516], ["Al", 0.4089, 0.8013, 0.7569], ["Al", 0.3386, 0.8996, 0.6273], ["O", 0.1986, 0.6069, 0.7179], ["O", 0.8755, 0.3721, 0.9832], ["La", 0.1388, 0.9971, 0.7166], ["O", 0.8958, 0.6429, 0.8951], ["O", 0.7092, 0.8157, 0.8574], ["O", 0.7934, 0.0475, 0.9462], ["O", 0.0583, 0.7463, 0.953], ["La", 0.5427, 0.869, 0.5141], ["O", 0.2725, 0.3132, 0.4689], ["O", 0.8707, 0.8597, 0.9815], ["O", 0.5814, 0.6232, 0.8902], ["O", 0.6019, 0.6473, 0.4494], ["O", 0.4724, 0.9839, 0.63], ["La", 0.9308, 0.7195, 0.4995], ["Al", 0.1351, 0.7266, 0.7438], ["O", 0.1621, 0.6811, 0.8788], ["La", 0.7681, 0.155, 0.765], ["O", 0.5261, 0.8854, 0.7348], ["Al", 0.2177, 0.2347, 0.6671], ["La", 0.4613, 0.261, 0.5024], ["O", 0.0954, 0.6979, 0.7949], ["Al", 0.9381, 0.132, 0.6811], ["O", 0.8719, 0.3758, 0.4351], ["O", 0.3016, 0.1259, 0.689], ["O", 0.3473, 0.8905, 0.8892], ["La", 0.064, 0.8867, 0.6016], ["La", 0.2048, 0.494, 0.5152], ["La", 0.2196, 0.5223, 0.6427], ["Al", 0.4984, 0.1841, 0.9127], ["O", 0.5728, 0.2285, 0.9584], ["O", 0.0342, 0.4458, 0.6381], ["O", 0.9476, 0.7636, 0.6436], ["O", 0.9432, 0.9818, 0.6749], ["O", 0.2114, 0.913, 0.6563], ["O", 0.9538, 0.9496, 0.4765], ["Al", 0.0293, 0.7195, 0.9011], ["O", 0.1971, 0.9935, 0.9545], ["La", 0.7693, 0.2117, 0.8923]]}, "definitions": "The barrier for holes is the channel's valence edge less the insulator's, and that for electrons is the insulator's conduction edge less the channel's. By our own rule, the glass's valence edge passes over one filled level for every 20 anions, which in oxides usually puts it 0.2 to 0.7 eV under the highest, and with nitrogen can put it further. Its conduction edge passes over up to as many empty levels that are spread over fewer than ten atoms.", "run_times": ["r²SCAN and HSE06 on the channel's crystal in our DFT code (8 atoms): 44 s on 16 vCPUs (Intel Xeon).", "melt, quench and vibrations of the glass with PET-MAD, 6 runs (100 atoms): 806 to 864 s each on 4 vCPUs (Intel Xeon).", "r²SCAN relaxation of the glass in our DFT code, 6 runs (100 atoms): 93 to 363 s each on 16 vCPUs (AMD EPYC, Intel Xeon).", "levels of the glass in our DFT code, once with HSE06 and twice with dielectric-dependent PBE0, 6 runs (100 atoms): 216 to 385 s each on 16 vCPUs (AMD EPYC).", "melt and quench of the insulator on the channel with PET-MAD, 10 runs (229 atoms): 502 to 1,513 s each on 16 vCPUs (AMD EPYC, Intel Xeon).", "r²SCAN relaxation of the stack in our DFT code, 10 runs (229 atoms): 319 to 1,309 s each on 16 vCPUs (AMD EPYC, Intel Xeon)."]}